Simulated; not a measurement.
{"formula": "CuNb2O6", "space_group": "P-1", "property": "electric field gradients and quadrupole couplings", "method": {"name": "r²SCAN+U (U = 3 eV on Cu)", "program": "dft", "known_error": "In our tests on 74 crystals, none a known magnet or with a U, 83 quadrupole couplings lay typically 10% from the measured ones, but small ones can be far off, and in four salts with nearly degenerate d orbitals Fe's Mössbauer splittings were mostly 1.6 to 3 times too large."}, "notes": ["The gradients are for atoms at rest. Vzz is the tensor's principal value of largest size. A coupling is the size of eQVzz/h, for the isotope's tabulated quadrupole moment Q (Stone, IAEA, INDC(NDS)-0833, 2021). A site's number counts its element's sites in the structure's order.", "The gradients are those of the magnetic state, whose order, uneven filling of the orbitals or slight distortion can give a site a gradient or an asymmetry that the structure's symmetry forbids. Where it makes a site's atoms differ, the largest is given. An NQR line leaves out the hyperfine field of that order, which would split it.", "The remaining notes are on the crystal's structure and ground state.", "A non-collinear magnetic order, of which none was calculated, may be lower.", "In our tests on ten oxides and oxychlorides of divalent Cu, the gap in r²SCAN with a U missed measured ones by 0.4 eV on average, and was from 1.0 too narrow to 0.4 too wide.", "r²SCAN+U can choose the wrong magnetic order, or give one to a crystal that really has none."], "caution": "Some of these results are doubtful; see the notes after them.", "values": {"sites": {"Cu": {"Vzz_1e21_V_per_m2": -14.3, "asymmetry": 0.1, "Vzz_axis": "at 90° to its shortest bond (to O)", "isotope": "63Cu", "quadrupole_coupling_size_MHz": 75.9, "highest_NQR_line_MHz": 38.0}, "Nb": {"Vzz_1e21_V_per_m2": 8.44, "asymmetry": 0.81, "isotope": "93Nb", "quadrupole_coupling_size_MHz": 65.3, "highest_NQR_line_MHz": 10.3}, "O1": {"Vzz_1e21_V_per_m2": 3.82, "asymmetry": 0.43, "isotope": "17O", "quadrupole_coupling_size_MHz": 2.37, "highest_NQR_line_MHz": 0.686}, "O2": {"Vzz_1e21_V_per_m2": 3.56, "asymmetry": 0.32, "isotope": "17O", "quadrupole_coupling_size_MHz": 2.2, "highest_NQR_line_MHz": 0.649}, "O3": {"Vzz_1e21_V_per_m2": -4.25, "asymmetry": 0.71, "isotope": "17O", "quadrupole_coupling_size_MHz": 2.63, "highest_NQR_line_MHz": 0.73}}}, "structure": {"cell": {"a": 3.842, "b": 5.153, "c": 6.546, "alpha": 66.04, "beta": 86.23, "gamma": 71.14}, "sites": [["Cu", "1a", 0, 0, 0], ["Nb", "2i", 0.1721, 0.6358, 0.642], ["O", "2i", 0.0163, 0.974, 0.7082], ["O", "2i", 0.249, 0.3057, 0.898], ["O", "2i", 0.3127, 0.3937, 0.4267]], "relaxed_in": "r²SCAN+U (U = 3 eV on Cu)", "starting_structure": "a calculated one from the Open Quantum Materials Database"}, "ground_state": {"method": "r²SCAN+U", "program": "dft", "energy_above_hull_meV_per_atom": 31, "magnetic_order": "antiferromagnetic"}, "notes_on_the_results": {"notes": ["By Löwdin's projections, Cu's d orbitals hold 9.23 electrons, and dxy + dx²−y² − (dxz + dyz)/2 − dz² is −0.68, with z along the axis of Vzz. These counts move charge from anions to cations, so they compare only between sites with like neighbours, and to about 0.03 electron. A positive imbalance makes Vzz more positive, but uneven p orbitals, which aren't counted, often outweigh it.", "Where the asymmetry is near 1, Vzz's sign and axis say little.", "The remaining notes are on the crystal's structure and ground state.", "The crystal lies 31 meV per atom above another structure of this formula, a measured one (COD 1006090) in space group P2_1/c.", "The electrons with a U may settle in several states, and this is the lowest that a search found in this cell."]}, "run_times": {"this_property": ["r²SCAN+U single point with electric field gradients (18 atoms, 175 k-points, spin-polarised): 23 s on 16 vCPUs (AMD EPYC).", "r²SCAN+U single point (18 atoms, 175 k-points, spin-polarised): 28 s on 16 vCPUs (AMD EPYC).", "Together these used 14 vCPU-minutes."]}}